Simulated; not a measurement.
{"formula": "CaIrTeO6", "space_group": "P-31c", "property": "phonon spectrum", "method": {"name": "harmonic phonons by finite displacements in r²SCAN", "program": "The DFT code for the forces and phonopy 4.13 for the interpolation, with our own scripts for the force constants and sums", "known_error": "In our tests of r²SCAN on magnetic insulators, mostly with a U, the highest optical frequency at Γ, without any longitudinal shift, was typically 1% from the measured one and at worst 35% (17 crystals), and the entropy, which lacks the spins' part, up to 22% too low (4)."}, "notes": ["The force constants are from frozen waves at 6 distinct wavevectors, on a superlattice that is at least 10 Å across.", "Its magnetic state has less symmetry than its space group, as has any distortion that comes with it, which can split modes, and where it makes two kinds of one named point, the softer is listed.", "The LO–TO splitting is from Born charges and ε∞ found by perturbation theory with PBEsol+U, on the crystal as relaxed in PBEsol+U, with a U of 2.5 eV on Ir, so the longitudinal modes and the highest frequency are less sure than the rest.", "The sums over the modes are given whether or not the crystal survives to each temperature, and leave out anharmonicity, thermal expansion and the spins' part.", "An instability between the calculated wavevectors could be missed, as could a weak one to a uniform strain.", "The Debye temperature is that of a Debye spectrum with the same mean frequency, and can lie far from the usual one, which rests on the sound waves.", "The dispersion's lines are in the reciprocal axes of the conventional cell, and run from Γ up to the wave that doubles the primitive cell. A point with * is interpolated, which is least sure for the lowest branches, and can make a real mode imaginary. At ζ = 0 the longitudinal modes have their shift for that direction. The moments make some equivalent directions unlike. Each line is only one of those, and its indices don't say which.", "The values leave out spin–orbit coupling.", "The remaining notes are on the crystal's structure and ground state.", "The magnetic orders were compared without spin–orbit coupling, which is strong on Ir, and can change which is lowest.", "r²SCAN can choose the wrong magnetic order, or give one to a crystal that really has none."], "caution": "The crystal's structure or ground state is in some doubt; see the notes after the results.", "structure": {"cell": {"a": 5.228, "c": 9.957}, "sites": [["Ca", "2b", 0, 0, 0], ["Ir", "2c", "1/3", "2/3", 0.25], ["Te", "2d", "2/3", "1/3", 0.25], ["O", "12i", 0.0069, 0.3674, 0.6434]], "relaxed_in": "r²SCAN", "starting_structure": "a calculated one from the Alexandria database"}, "values": {"has_imaginary_modes": false, "highest_frequency_cm-1": 695, "optical_frequencies_at_gamma_cm-1": [64, 64, 90, 158, 163, 174, 178, 194, 196, 198, 212, 217, 236, 237, 267, 268, 270, 280, 287, 289, 290, 302, 305, 313, 314, 331, 344, 469, 473, 489, 492, 518, 522, 538, 543, 543, 546, 563, 570, 576, 582, 611, 611, 620, 659, 661, 662, 666, 681, 684, 695], "frequencies_at_zone_boundary_cm-1": {"A": [43, 43, 44, 44, 63, 63, 163, 163, 185, 185, 189, 189, 222, 222, 226, 226, 242, 242, 277, 277, 287, 287, 294, 294, 305, 305, 312, 312, 339, 339, 471, 471, 491, 491, 520, 520, 543, 543, 545, 545, 566, 566, 580, 580, 611, 611, 660, 660, 663, 663, 682, 682, 694, 694], "M": [69, 70, 76, 100, 104, 118, 158, 163, 172, 172, 177, 180, 197, 204, 208, 208, 215, 228, 231, 256, 259, 272, 291, 294, 296, 311, 317, 322, 356, 367, 483, 484, 510, 510, 519, 519, 537, 543, 555, 555, 573, 586, 595, 596, 614, 616, 629, 630, 651, 654, 666, 669, 681, 684], "L": [73, 73, 86, 86, 111, 111, 165, 165, 167, 167, 184, 184, 192, 192, 199, 199, 227, 227, 248, 248, 275, 275, 282, 282, 307, 307, 319, 319, 362, 362, 483, 483, 510, 510, 520, 520, 540, 540, 555, 555, 581, 581, 589, 589, 619, 619, 631, 631, 653, 653, 666, 666, 683, 683]}, "dispersion_cm-1": {"(ζ, 0, 0)": {"ζ = 0": [0, 0, 0, 64, 64, 90, 158, 163, 174, 178, 196, 198, 207, 212, 218, 236, 237, 267, 269, 270, 282, 287, 289, 290, 305, 306, 313, 314, 342, 344, 469, 473, 492, 518, 522, 530, 538, 543, 543, 551, 570, 576, 582, 591, 611, 620, 625, 661, 662, 665, 666, 681, 684, 695], "ζ = 1/4*": [44, 58, 70, 77, 102, 113, 138, 145, 175, 177, 184, 191, 195, 211, 211, 219, 228, 228, 266, 269, 275, 276, 291, 292, 299, 311, 316, 317, 351, 361, 475, 478, 509, 518, 519, 521, 539, 545, 550, 556, 574, 575, 589, 592, 613, 616, 627, 649, 655, 664, 667, 671, 682, 685], "ζ = 1/2": [69, 70, 76, 100, 104, 118, 158, 163, 172, 172, 177, 180, 197, 204, 208, 208, 215, 228, 231, 256, 259, 272, 291, 294, 296, 311, 317, 322, 356, 367, 483, 484, 510, 510, 519, 519, 537, 543, 555, 555, 573, 586, 595, 596, 614, 616, 629, 630, 651, 654, 666, 669, 681, 684]}, "(ζ, ζ, 0)": {"ζ = 0": [0, 0, 0, 64, 64, 90, 158, 163, 174, 178, 196, 198, 205, 215, 218, 236, 237, 267, 270, 270, 281, 289, 289, 290, 305, 306, 313, 314, 339, 344, 473, 474, 492, 518, 519, 533, 539, 543, 543, 552, 570, 576, 582, 590, 611, 620, 622, 660, 662, 665, 666, 681, 684, 695], "ζ = 1/3*": [95, 95, 105, 106, 110, 110, 146, 149, 158, 164, 190, 193, 194, 198, 204, 205, 210, 217, 235, 251, 278, 282, 284, 291, 306, 310, 322, 330, 359, 367, 478, 479, 502, 503, 513, 516, 541, 544, 571, 572, 583, 584, 585, 591, 606, 620, 622, 629, 643, 647, 666, 667, 683, 686], "ζ = 1/2": [70, 73, 80, 101, 101, 121, 157, 163, 173, 174, 180, 187, 192, 200, 201, 219, 219, 238, 243, 258, 261, 268, 281, 285, 297, 304, 336, 340, 358, 368, 473, 478, 501, 502, 520, 522, 544, 546, 568, 569, 573, 580, 587, 601, 607, 616, 623, 629, 644, 646, 664, 669, 682, 684]}, "(0, 0, ζ)": {"ζ = 0": [0, 0, 0, 64, 64, 90, 162, 163, 177, 178, 194, 196, 211, 217, 225, 236, 237, 267, 270, 275, 280, 289, 290, 302, 302, 305, 313, 314, 331, 344, 470, 473, 489, 492, 518, 523, 543, 543, 544, 546, 563, 570, 578, 582, 611, 611, 659, 660, 662, 666, 681, 684, 686, 695], "ζ = 1/4*": [23, 23, 34, 58, 58, 83, 163, 163, 179, 181, 191, 194, 214, 219, 230, 232, 233, 257, 274, 276, 284, 289, 290, 299, 303, 305, 313, 313, 334, 343, 470, 472, 490, 492, 519, 522, 543, 543, 544, 546, 564, 569, 578, 581, 611, 611, 659, 661, 662, 665, 682, 683, 689, 695], "ζ = 1/2": [43, 43, 44, 44, 63, 63, 163, 163, 185, 185, 189, 189, 222, 222, 226, 226, 242, 242, 277, 277, 287, 287, 294, 294, 305, 305, 312, 312, 339, 339, 471, 471, 491, 491, 520, 520, 543, 543, 545, 545, 566, 566, 580, 580, 611, 611, 660, 660, 663, 663, 682, 682, 694, 694]}}, "density_of_states": {"bin_width_cm-1": 40, "percent_of_modes": [0, 5, 5, 5, 10, 9, 7, 9, 5, 1, 0, 3, 7, 7, 10, 6, 9, 3]}, "mean_frequency_cm-1": 379, "mean_frequency_by_element_cm-1": {"Ca": 202, "Ir": 197, "Te": 242, "O": 462}, "debye_temperature_of_the_mean_frequency_K": 727, "widest_gap_cm-1": 100, "branch_groups": [{"branches": 30, "range_cm-1": [0, 369], "kinetic_energy_percent": {"O": 45, "Ca": 20, "Ir": 18, "Te": 18}}, {"branches": 24, "range_cm-1": [469, 695], "kinetic_energy_percent": {"O": 94}}], "zero_point_energy_meV_per_atom": 70.5, "vibrational_free_energy_meV_per_atom": {"50 K": 70, "100 K": 69, "200 K": 61, "298 K": 45, "600 K": -37, "1000 K": -201}, "vibrational_entropy_J_per_K_mol_atoms": {"50 K": 1.2, "100 K": 4.4, "200 K": 11.7, "298 K": 18.3, "600 K": 33.0, "1000 K": 45.1}, "isochoric_heat_capacity_J_per_K_mol_atoms": {"50 K": 2.6, "100 K": 7.1, "200 K": 14.3, "298 K": 18.5, "600 K": 22.9, "1000 K": 24.2}, "isochoric_specific_heat_at_298_K_J_per_g_K": 0.365, "mean_on_site_force_constant_N_per_m": {"Ca": 104, "Ir": 681, "Te": 632, "O": 230}, "rms_displacement_along_one_axis_at_298_K_Å": {"Ca": 0.082, "Ir": 0.061, "Te": 0.063, "O": 0.085}, "rms_displacement_along_one_axis_at_0_K_Å": {"Ca": 0.048, "Ir": 0.027, "Te": 0.029, "O": 0.055}, "rms_displacement_by_axis_at_298_K_Å": {"Ca": {"c": 0.076, "perpendicular to c": 0.085}, "Ir": {"c": 0.072, "perpendicular to c": 0.055}, "Te": {"c": 0.073, "perpendicular to c": 0.057}, "O": {"c": 0.09, "perpendicular to c": 0.082}}}, "ground_state": {"method": "r²SCAN", "program": "dft", "energy_above_hull_meV_per_atom": 33, "magnetic_order": "antiferromagnetic", "kind_of_order_is_decided_in_this_method": false}, "notes_on_the_results": {"notes": ["The optical frequencies at Γ are without the shift of the longitudinal modes, which takes none above the highest.", "The zone's boundary is listed only where a wave doubles the cell. The softest mode there has 45% of its kinetic energy on Ir, 29% on Te and 21% on O, and moves the atoms mostly perpendicular to c.", "The forces are those of its calculated antiferromagnetic order at 0 K.", "The remaining notes are on the crystal's structure and ground state.", "The magnetic order is undecided, since the lowest states are too close to rank with confidence.", "The gap depends on the order: in r²SCAN and on the same k-points, another state, with a net moment of 1.0 μB per formula unit, has a gap that is 0.12 eV narrower.", "A distortion to a lower symmetry strains the crystal by up to 1.3% and shifts atoms by up to 0.05 Å, which is averaged out in the structure that is given.", "Without a U, the gap in r²SCAN of a compound with moments on an open d shell can be several times too narrow."]}, "run_times": {"this_property": ["r²SCAN single point, 134 runs (spin-polarised): from 37 s (18 atoms, 256 k-points) to 2.3 min (36 atoms, 128 k-points) on 16 vCPUs (AMD EPYC), summing to 3.5 h.", "PBEsol+U single point, 4 runs (18 atoms, spin-polarised): from 12 s (24 k-points, light settings) to 22 s (42 k-points) on 4 vCPUs (AMD EPYC), summing to 66 s.", "PBEsol+U single point (18 atoms, 192 k-points, spin-polarised): 23 s on 16 vCPUs (AMD EPYC).", "PBEsol+U search for the lowest filling of the orbitals, 2 runs (18 atoms, 12 k-points, spin-polarised, light settings): 9 to 34 s each on 4 vCPUs (AMD EPYC).", "PBEsol+U relaxation, 2 runs (18 atoms, spin-polarised): 27 s (180 k-points, 2 steps) and 39 s (108 k-points, 9 steps) on 16 vCPUs (AMD EPYC).", "PBEsol+U single point with band energies, 2 runs (18 atoms, 180 k-points, spin-polarised): 23 s (bands at 43 k-points) and 37 s (bands at 146 k-points) on 16 vCPUs (AMD EPYC).", "PBEsol+U DFPT permittivity and Born charges with their ground state (18 atoms, 180 k-points, further k-points of its own for the field's response, spin-polarised): 4.3 min on 16 vCPUs (AMD EPYC).", "phonopy, phonon spectrum and thermal properties from given force constants (18 atoms): 5 s on 4 vCPUs (AMD EPYC).", "phonopy, phonon density of states from given force constants (18 atoms): 3 s on 4 vCPUs (AMD EPYC).", "phonopy, phonon dispersion from given force constants (18 atoms): 2 s on 4 vCPUs (AMD EPYC).", "Together these used 59 vCPU-hours."]}}